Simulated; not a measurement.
{"formula": "CdCoPuO6", "space_group": "P-31c", "property": "relaxed structure and formation energy", "method": {"name": "r²SCAN+U (U = 2.3 eV on Co and 1 eV on Pu)", "program": "dft", "known_error": "On 18 oxides and halides of Np and Pu in our tests, each left out of the fit of its elements' energies, it missed measured formation enthalpies by 0.04 eV per atom on average, but, partly against estimated enthalpies, it put some halides 0.05 to 0.27 too low."}, "notes": ["A learned potential took the relaxation's first steps, and DFT finished it. No distortion of lower symmetry was looked for, except any that an order of spins or orbitals brings, so the crystal may be unstable against one.", "The values with spin–orbit coupling rest on a further run, with no atom moved and the spins started along c. All the others leave it out.", "The hull is built from a list of measured and predicted phases of these elements, in the same method. Most of those were relaxed by a learned potential and then loosely by DFT, which in a few left the potential's cell as it was.", "The energies of the metals with a U, and of O₂, F₂ and Cl₂, each have a shift that is fitted to measured formation enthalpies.", "The density takes Pu's mass number as 244.", "The formation energy is relative to hcp Cd, Co's fitted energy, Pu's fitted energy and O₂'s fitted energy.", "Our list of phases has no other structure of this formula, so none was compared.", "The moments on plutonium are the spins alone, without the orbital moment, which opposes the spin and is usually as large or larger. The real moments on plutonium, and their order, may be quite different, or they may vanish.", "Plutonium has no stable isotope, so this crystal is radioactive.", "The formation energy isn't corrected for spin–orbit coupling.", "In our tests on NpO₂ and PuO₂, the gap in r²SCAN+U was 0.9 to 1.4 eV too narrow (against the measured gaps in McCleskey et al., J. Appl. Phys. 113, 013515, 2013).", "With spin–orbit coupling a gap in r²SCAN+U is usually too narrow, so it needn't be nearer the real one than the gap without.", "r²SCAN+U can choose the wrong magnetic order, or give one to a crystal that really has none."], "caution": "Some of these results are doubtful; see the notes after them.", "values": {"formation_energy_eV_per_atom": -1.717, "energy_above_hull_meV_per_atom": 122, "band_gap_eV": 1.37, "gap_is_direct": true, "least_direct_gap_eV": 1.37, "density_g_per_cm3": 7.7, "volume_Å3_per_atom": 12.25, "magnetic_order": "antiferromagnetic", "kind_of_order_is_decided_in_this_method": false, "net_moment_μB_per_formula_unit": 0.0, "band_gap_with_spin_orbit_eV": 1.04, "dimensions_of_bonding": 3, "is_polar": false, "nearest_neighbours_Å": {"Co–O": 1.91, "Pu–O": 2.01, "Cd–O": 2.29}, "neighbours": {"Cd": "6 O at 2.29 Å [CdO₆ octahedron]", "Co": "6 O at 1.91 Å [CoO₆ octahedron, angles 85 to 92°]", "Pu": "6 O at 2.01 Å [PuO₆ octahedron, angles 80 to 94°]", "O": "1 Co at 1.91 Å, 1 Pu at 2.01 Å and 1 Cd at 2.29 Å"}, "shortest_distances_of_other_pairs_Å": {"Co–Pu": 2.94, "Cd–Co": 3.83, "Cd–Pu": 3.83}, "lowest_mixture_of_other_formulas": [{"formula": "PuO2", "space_group": "Fm-3m", "share_of_atoms": 0.333, "formation_energy_eV_per_atom": -3.613, "structure_is_from": "the Materials Project"}, {"formula": "Co3O4", "space_group": "Fd-3m", "share_of_atoms": 0.259, "formation_energy_eV_per_atom": -1.309, "structure_is_from": "the Materials Project"}, {"formula": "CdO", "space_group": "Fm-3m", "share_of_atoms": 0.222, "formation_energy_eV_per_atom": -1.331, "structure_is_from": "the Materials Project"}, {"formula": "O2", "share_of_atoms": 0.185}], "energy_above_that_mixture_meV_per_atom": 122}, "structure": {"cell": {"a": 5.094, "c": 9.814}, "sites": [["Cd", "2b", 0, 0, 0], ["Co", "2c", "1/3", "2/3", 0.25], ["Pu", "2d", "2/3", "1/3", 0.25], ["O", "12i", 0.0144, 0.3652, 0.1409]], "relaxed_in": "r²SCAN+U (U = 2.3 eV on Co and 1 eV on Pu)", "before_relaxation": {"source": "a calculated one from the Alexandria database", "space_group": "P-31c", "cell": {"a": 5.134, "c": 10.026}, "sites": [["Cd", "2b", 0, 0, 0], ["Co", "2c", "1/3", "2/3", 0.25], ["Pu", "2d", "2/3", "1/3", 0.25], ["O", "12i", 0.0137, 0.3655, 0.1417]]}}, "notes_on_the_results": {"notes": ["Through its 6 O, Cd shares corners with 6 Co and 6 Pu. Through its 6 O, Co shares edges with 3 Pu, and corners with 6 Cd. Through its 6 O, Pu shares edges with 3 Co, and corners with 6 Cd.", "The magnetic order is undecided, since the lowest states are too close to rank with confidence.", "The gap depends on the order: in r²SCAN+U and on the same k-points, another state, with a net moment of 1.0 μB per formula unit, has a gap that is 0.06 eV narrower.", "Occupations of the d and f shells' natural orbitals, out of 1 for each spin, with U = 2.3 eV on Co and 1 eV on Pu: Co, majority 0.99 × 2, 0.98, 0.34 × 2 and minority 0.98 × 2, 0.97, 0.35 × 2; Pu, majority 0.99, 0.54 × 2, 0.51, 0.22 × 2, 0.21 and minority 0.36 × 3, 0.18 × 3, 0.01. These 5f orbitals are found without spin–orbit coupling, which would mix them, so the real states are combinations of them.", "The electrons with a U may settle in several states, and this is the lowest that a search found in this cell.", "The band gap is direct, at Γ."]}, "run_times": {"relaxation_and_ground_state": ["The learned potential PET-OMat, first guess at the structure, which DFT may not use (18 atoms): 10 s on 4 vCPUs (AMD EPYC).", "r²SCAN+U single point, 15 runs (18 atoms): from 27 s (48 k-points, spin-polarised, light settings) to 11 min (48 k-points, spin-polarised) on 4 vCPUs (Intel Xeon), summing to 52 min.", "r²SCAN+U single point, 16 runs (spin-polarised): from 20 s (18 atoms, 196 k-points) to 1.7 min (36 atoms, 48 k-points, light settings) on 16 vCPUs, summing to 11 min.", "r²SCAN+U search for the lowest filling of the orbitals, 3 runs (18 atoms, 12 k-points, spin-polarised, light settings): 49 s to 26 min each on 4 vCPUs (Intel Xeon), summing to 38 min.", "r²SCAN+U relaxation, 5 runs (18 atoms, 48 k-points, spin-polarised): from 20 s (2 steps) to 78 s (6 steps) on 16 vCPUs, summing to 4.0 min.", "r²SCAN+U single point with band energies, 3 runs (18 atoms, 256 k-points, spin-polarised): from 72 s (bands at 6 k-points) to 1.8 min (bands at 51 k-points) on 16 vCPUs (Intel Xeon), summing to 4.3 min.", "r²SCAN+U single point with band energies (18 atoms, 32 k-points, bands at 9 k-points, spin-polarised): 1.9 min on 4 vCPUs (Intel Xeon).", "r²SCAN+U+SOC single point with band energies, 2 runs (18 atoms, 32 k-points): 51 s (bands at 9 k-points) and 5.8 min (with a search for the band edges over many further k-points) on 16 vCPUs.", "Together these used 13 vCPU-hours."]}}